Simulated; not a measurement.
{"formula": "Ba5Bi2O2", "space_group": "P4/mmm", "property": "Seebeck coefficient against doping and temperature", "of": {"carriers": "holes"}, "method": {"name": "Boltzmann equation at a constant relaxation time, on r²SCAN's bands with spin–orbit coupling and without rVV10", "program": "The DFT code and BoltzTraP2 26.3.1", "known_error": "In our tests on six undoped semimetals at 300 K, it had the wrong sign in four, and missed the measured coefficients by 9 to 177 μV/K. In later tests with the DFT code on ScAs and WSi₂, whose bands overlap by over 1 eV, it had the right signs, and missed their small coefficients by up to 7 μV/K. In our tests on 18 doped crystals with gaps under 1 eV in r²SCAN, it missed 76 measured coefficients by 24 μV/K in the median, and nine in ten by under 100. Our checks add no k-points between the lines that a note describes, so a value can occasionally be off by several times what they show, above all where many bands cross near an edge, as in a supercell."}, "notes": ["The undoped values hang on the gap, and the coefficient above all on the assumption that electrons and holes have the same relaxation time.", "Each mass is that of one parabolic band with as many holes and the same conductivity or Seebeck coefficient. Those are of the holes alone, and count the undoped crystal's own among them.", "The values without an axis are for grains of all orientations side by side.", "While one sign of carrier conducts, the coefficient depends on how the relaxation time changes with energy, and not on its length. The second set of values has scattering in proportion to the density of states, which in doped crystals missed measurements by more, nearly always falling short, and sometimes had the wrong sign.", "Doping only moves the Fermi level in the static crystal's bands, which is crude at 10²¹ per cm³. Phonon drag and polarons are left out, and whether the crystal can be so doped or so heated isn't calculated.", "The remaining notes are on the crystal's structure and ground state.", "Without spin–orbit coupling, the gap in r²SCAN+rVV10 of a compound of Pb, Bi or Po can be far wider than the real one, as it is in PbTe and Bi₂Te₃.", "With spin–orbit coupling a gap in r²SCAN+rVV10 is usually too narrow, so it needn't be nearer the real one than the gap without."], "caution": "Some of these results are doubtful; see the notes after them.", "structure": {"cell": {"a": 5.361, "c": 10.604}, "sites": [["Ba", "1a", 0, 0, 0], ["Ba", "4i", 0, 0.5, 0.28], ["Bi", "1c", 0.5, 0.5, 0], ["Bi", "1d", 0.5, 0.5, 0.5], ["O", "2g", 0, 0, 0.2409]], "relaxed_in": "r²SCAN+rVV10", "starting_structure": "a calculated one from the Alexandria database"}, "values": {"net_doping_per_cm3": [1e+18, 1e+19, 1e+20, 1e+21], "seebeck_coefficient_microvolt_per_K": {"300 K": [82, 105, 51, null], "600 K": [28, 123, 97, null], "900 K": [21, 72, 132, null]}, "seebeck_coefficient_with_scattering_by_density_of_states_microvolt_per_K": {"300 K": [70, 42, 3, null], "600 K": [41, 55, 10, null], "900 K": [25, 35, 22, null]}, "seebeck_coefficient_by_axis_microvolt_per_K": {"a": {"300 K": [166, 102, 47, null], "600 K": [133, 157, 92, null], "900 K": [112, 142, 130, null]}, "c": {"300 K": [-147, 122, 62, null], "600 K": [-139, 18, 112, null], "900 K": [-106, -53, 137, null]}}, "conductivity_over_relaxation_time_1e18_per_ohm_m_s": {"300 K": [0.38, 1.4, 8.9, null], "600 K": [1.2, 1.6, 8.3, null], "900 K": [2.4, 2.6, 7.5, null]}, "conductivity_over_relaxation_time_by_axis_1e18_per_ohm_m_s": {"a": {"300 K": [0.41, 1.8, 9.8, null], "600 K": [1.1, 1.8, 9.2, null], "900 K": [2.1, 2.5, 8.3, null]}, "c": {"300 K": [0.3, 0.6, 7.1, null], "600 K": [1.4, 1.2, 6.4, null], "900 K": [3.1, 2.8, 5.9, null]}}, "undoped_seebeck_coefficient_microvolt_per_K": {"300 K": 7, "600 K": 11, "900 K": 15}, "undoped_seebeck_coefficient_with_scattering_by_density_of_states_microvolt_per_K": {"300 K": 46, "600 K": 36, "900 K": 23}, "undoped_seebeck_coefficient_by_axis_microvolt_per_K": {"a": {"300 K": 143, "600 K": 124, "900 K": 108}, "c": {"300 K": -207, "600 K": -151, "900 K": -111}}, "undoped_conductivity_over_relaxation_time_1e18_per_ohm_m_s": {"300 K": 0.34, "600 K": 1.2, "900 K": 2.4}, "undoped_conductivity_over_relaxation_time_by_axis_1e18_per_ohm_m_s": {"a": {"300 K": 0.31, "600 K": 1.0, "900 K": 2.1}, "c": {"300 K": 0.39, "600 K": 1.5, "900 K": 3.1}}, "undoped_carriers_of_each_sign_per_cm3": {"300 K": 1.1e+18, "600 K": 5.2e+18, "900 K": 1.4e+19}, "fermi_level_below_the_valence_band_top_eV": {"300 K": [0.01, 0.09, 0.28, null], "600 K": [0.01, 0.06, 0.25, null], "900 K": [0.01, 0.04, 0.22, null]}, "conductivity_mass_in_electron_masses": {"300 K": [0.16, 0.2, 0.32, null], "600 K": [0.22, 0.24, 0.34, null], "900 K": [0.3, 0.3, 0.39, null]}, "seebeck_mass_in_electron_masses": {"300 K": [0.16, 0.18, 0.37, null], "600 K": [0.22, 0.24, 0.38, null], "900 K": [0.3, 0.31, 0.4, null]}, "highest_power_factor_over_relaxation_time_1e10_W_per_m_K2_s": {"300 K": 2.3, "600 K": 7.8, "900 K": 14}, "doping_at_that_power_factor_per_cm3": {"300 K": 9e+19, "600 K": 1e+20, "900 K": 2e+20}, "seebeck_coefficient_at_that_power_factor_microvolt_per_K": {"300 K": 53, "600 K": 90, "900 K": 108}, "with_a_coefficient_of_at_least_100_microvolt_per_K": {"highest_power_factor_over_relaxation_time_1e10_W_per_m_K2_s": {"300 K": 1.6, "600 K": 7.7}, "doping_at_that_power_factor_per_cm3": {"300 K": 1e+19, "600 K": 9e+19}, "seebeck_coefficient_at_that_power_factor_microvolt_per_K": {"300 K": 101, "600 K": 101}}, "gap_of_these_bands_eV": 0.02}, "ground_state": {"method": "r²SCAN+rVV10", "program": "dft", "energy_above_hull_meV_per_atom": 42, "magnetic_order": "none"}, "notes_on_the_results": {"notes": ["The undoped crystal's own electrons and holes change the coefficient by 10 μV/K or more up to 10¹⁸ per cm³ at 300 K, up to 10¹⁹ at 600 K and up to 10¹⁹ at 900 K, and the second set's often at heavier doping and lower temperature too. Those values hang on the gap, and on giving electrons and holes the same relaxation time. r²SCAN usually makes a gap too narrow. HSE06 gives these bands a gap of 0.16 eV.", "The bands have a gap of 0.02 eV, against a gap of 0.51 eV without spin–orbit coupling. A narrow gap or an overlap can change much with the method, and these results with it.", "Within 0.3 eV of their top, the valence bands have maxima at Γ (one valley) and at Γ (one valley, 0.18 eV lower).", "The sums count the calculated bands' states within 1.2 eV of the band edges, with BoltzTraP2's limit on the Fermi function's argument (fd._FD_XMAX) set to 60. For the second set, our script finds the mean squared velocity at each energy in bins of 0.005 meV, on up to eight randomly shifted k-meshes.", "BoltzTraP2 interpolated the bands from 334 k-points that symmetry leaves distinct, and misses further points near the edges by about 1 meV. The crystal's lattice planes lie up to 10.6 Å apart, so each k-point near a band edge was put on a line of 16 across the zone, at right angles to those planes. As a check, the sums were repeated with lines of half as many, and with a Fourier series that is smoother from one line to the next, and on a coarser mesh of the interpolated bands, each time with other random shifts. That changes the given tables of Seebeck coefficients and conductivities by 3% or less, with a coefficient's size taken as at least 86 μV/K and at most 500.", "A null Seebeck coefficient at one doping is where the Fermi level would lie over 0.5 eV beyond the gap, which wasn't calculated.", "The highest power factor is sought among the dopings of 10¹⁷ to 10²¹ per cm³ that give the coefficient the carriers' own sign, and leave the Fermi level within 0.5 eV of the gap. At 300 and 600 K its coefficient is under 100 μV/K in size, so the carriers' own conduction of heat would leave a poor thermoelectric."]}, "run_times": {"this_property": ["r²SCAN single point, 2 runs (9 atoms): 7 s (128 k-points) and 10 s (36 k-points) on 4 vCPUs.", "r²SCAN single point with band energies, 2 runs (9 atoms, 64 k-points): 7 s (bands at 3 k-points) and 16 s (bands at 63 k-points) on 4 vCPUs.", "r²SCAN+SOC single point with band energies, 4 runs (9 atoms, 64 k-points): from 14 s (bands at 24 k-points) to 21 s (bands at 31 k-points) on 16 vCPUs (AMD EPYC), summing to 65 s.", "r²SCAN+SOC single point with band energies, 2 runs (9 atoms, 64 k-points, bands at 130 k-points): 2.4 to 3.6 min each on 4 vCPUs (Intel Xeon).", "BoltzTraP2, band interpolation and Boltzmann transport, 4 runs (9 atoms, 7 bands): from 13 s to 23 s (both of those: 334 irreducible k-points) on 4 vCPUs (AMD EPYC), summing to 66 s.", "BoltzTraP2, band interpolation and search for valleys (9 atoms, 7 bands, 80 irreducible k-points): 3 s on 4 vCPUs (AMD EPYC).", "Together these used 48 vCPU-minutes."]}}